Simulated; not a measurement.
{"series": "A free film of monoclinic (P2₁/c) HfO2 with (010) faces, 6 layers of cations thick, at its crystal's own lattice, with n × (O replaced by NH) on each face of the cell", "what_changes": "the number n", "about": "These values are gathered from the members' own records, and the series may have further members that aren't given here. A pair of members is compared in the methods that have both. The methods disagree on it if two put it in opposite orders, each by more than any stated margin, and it's otherwise too close to tell if one is within that margin. Signs are counted likewise. A percentage is null where the mean size is within the margin. Agreement between methods doesn't show that they're right.", "quantities": [{"quantity": "the mean surface energy of its two faces, against free NH3 and H2O at 0 K, in J/m²", "methods_and_checks": ["Single points, in VASP unless another code is named, on r²SCAN+rVV10 structures that the learned potential PET-MAD searched, at 0 K with static nuclei. One-shot HSE06 is HSE06's energy and levels on r²SCAN+rVV10's orbitals, without self-consistency. It hasn't been checked against measurements. A search with twice the effort, from another seed, found a lower form, by over 0.02 J/m², in 3 of 34 films with an ending or moved ions that keep their phase. The largest gain was 0.09 J/m², or 8% of their mean surface energy. The records give the forms so found, but a film with no such start may have missed as much."], "members": [{"member": "n = 1", "r²SCAN+rVV10": 2.45, "r²SCAN": 2.24, "PBEsol": 2.103, "LDA": 2.34, "one-shot HSE06": 2.068, "HSE06": 2.064}, {"member": "n = 2", "r²SCAN+rVV10": 3.053, "r²SCAN": 2.871, "PBEsol": 2.614, "LDA": 2.841, "one-shot HSE06": 2.614, "HSE06": 2.609}], "agreement": {"margin": 0.02, "all methods": {"on_each_member's_sign": {"agree": 2, "disagree": 0}, "on_each_pair's_order": {"agree": 1, "disagree": 0}}, "r²SCAN against r²SCAN+rVV10": {"on_each_member's_sign": {"agree": 2, "disagree": 0}, "on_each_pair's_order": {"agree": 1, "disagree": 0}, "mean_difference": -0.196, "mean_absolute_difference_as_percent_of_the_mean_size": 7.1, "mean_absolute_difference_in_changes_between_members_as_percent_of_their_mean_size": 4.6}, "PBEsol against r²SCAN+rVV10": {"on_each_member's_sign": {"agree": 2, "disagree": 0}, "on_each_pair's_order": {"agree": 1, "disagree": 0}, "mean_difference": -0.393, "mean_absolute_difference_as_percent_of_the_mean_size": 14.3, "mean_absolute_difference_in_changes_between_members_as_percent_of_their_mean_size": 15.3}, "LDA against r²SCAN+rVV10": {"on_each_member's_sign": {"agree": 2, "disagree": 0}, "on_each_pair's_order": {"agree": 1, "disagree": 0}, "mean_difference": -0.161, "mean_absolute_difference_as_percent_of_the_mean_size": 5.9, "mean_absolute_difference_in_changes_between_members_as_percent_of_their_mean_size": 16.9}, "one-shot HSE06 against r²SCAN+rVV10": {"on_each_member's_sign": {"agree": 2, "disagree": 0}, "on_each_pair's_order": {"agree": 1, "disagree": 0}, "mean_difference": -0.411, "mean_absolute_difference_as_percent_of_the_mean_size": 14.9, "mean_absolute_difference_in_changes_between_members_as_percent_of_their_mean_size": 9.5}, "HSE06 against r²SCAN+rVV10": {"on_each_member's_sign": {"agree": 2, "disagree": 0}, "on_each_pair's_order": {"agree": 1, "disagree": 0}, "mean_difference": -0.415, "mean_absolute_difference_as_percent_of_the_mean_size": 15.1, "mean_absolute_difference_in_changes_between_members_as_percent_of_their_mean_size": 9.6}}}, {"quantity": "the film's energy over the compound's usual crystal, against free NH3 and H2O at 0 K, in meV per cation", "methods_and_checks": ["Single points, in VASP unless another code is named, on r²SCAN+rVV10 structures that the learned potential PET-MAD searched, at 0 K with static nuclei. One-shot HSE06 is HSE06's energy and levels on r²SCAN+rVV10's orbitals, without self-consistency. It hasn't been checked against measurements. A search with twice the effort, from another seed, found a lower form, by over 0.02 J/m², in 3 of 34 films with an ending or moved ions that keep their phase. The largest gain was 0.09 J/m², or 8% of their mean surface energy. The records give the forms so found, but a film with no such start may have missed as much."], "members": [{"member": "n = 1", "r²SCAN+rVV10": 671.4, "r²SCAN": 614.0, "PBEsol": 576.5, "LDA": 641.3, "one-shot HSE06": 566.8, "HSE06": 565.8}, {"member": "n = 2", "r²SCAN+rVV10": 836.8, "r²SCAN": 786.8, "PBEsol": 716.5, "LDA": 778.7, "one-shot HSE06": 716.4, "HSE06": 715.0}], "agreement": {"margin": 3.0, "all methods": {"on_each_member's_sign": {"agree": 2, "disagree": 0}, "on_each_pair's_order": {"agree": 1, "disagree": 0}}, "r²SCAN against r²SCAN+rVV10": {"on_each_member's_sign": {"agree": 2, "disagree": 0}, "on_each_pair's_order": {"agree": 1, "disagree": 0}, "mean_difference": -53.7, "mean_absolute_difference_as_percent_of_the_mean_size": 7.1, "mean_absolute_difference_in_changes_between_members_as_percent_of_their_mean_size": 4.5}, "PBEsol against r²SCAN+rVV10": {"on_each_member's_sign": {"agree": 2, "disagree": 0}, "on_each_pair's_order": {"agree": 1, "disagree": 0}, "mean_difference": -108.0, "mean_absolute_difference_as_percent_of_the_mean_size": 14.3, "mean_absolute_difference_in_changes_between_members_as_percent_of_their_mean_size": 15.4}, "LDA against r²SCAN+rVV10": {"on_each_member's_sign": {"agree": 2, "disagree": 0}, "on_each_pair's_order": {"agree": 1, "disagree": 0}, "mean_difference": -44.1, "mean_absolute_difference_as_percent_of_the_mean_size": 5.8, "mean_absolute_difference_in_changes_between_members_as_percent_of_their_mean_size": 16.9}, "one-shot HSE06 against r²SCAN+rVV10": {"on_each_member's_sign": {"agree": 2, "disagree": 0}, "on_each_pair's_order": {"agree": 1, "disagree": 0}, "mean_difference": -112.0, "mean_absolute_difference_as_percent_of_the_mean_size": 14.9, "mean_absolute_difference_in_changes_between_members_as_percent_of_their_mean_size": 9.6}, "HSE06 against r²SCAN+rVV10": {"on_each_member's_sign": {"agree": 2, "disagree": 0}, "on_each_pair's_order": {"agree": 1, "disagree": 0}, "mean_difference": -114.0, "mean_absolute_difference_as_percent_of_the_mean_size": 15.1, "mean_absolute_difference_in_changes_between_members_as_percent_of_their_mean_size": 9.8}}}, {"quantity": "the film's gap, in eV", "methods_and_checks": ["Single points, in VASP unless another code is named, on r²SCAN+rVV10 structures that the learned potential PET-MAD searched, at 0 K with static nuclei. One-shot HSE06 is HSE06's energy and levels on r²SCAN+rVV10's orbitals, without self-consistency. The crystals' ionisation energies in HSE06, one-shot or self-consistent, against 9 from photoemission on oxides and GaN: 7% off on average (our mark is 10%), and 3 are too large in size; the changes between them are 71% off (mark 50%), and 24 of 27 go the right way. This missed our marks. A search with twice the effort, from another seed, found a lower form, by over 0.02 J/m², in 3 of 34 films with an ending or moved ions that keep their phase. The largest gain was 0.09 J/m², or 8% of their mean surface energy. The records give the forms so found, but a film with no such start may have missed as much. With hydrogen on the faces, the levels depend on which of several nearly tied arrangements is lowest. In 33 of our first 94 watered films with several forms, those within 0.1 eV of each other differed by over 0.5 eV in the vacuum's step, and by up to 1.9 eV, or 30% of an ionisation energy. One-shot gaps are wider than self-consistent ones by 10% in TiO2, 32% in CeO2, and within 5% of them in our other compounds that had both."], "members": [{"member": "n = 1", "r²SCAN+rVV10": 3.75, "one-shot HSE06": 4.8, "HSE06": 4.72}, {"member": "n = 2", "r²SCAN+rVV10": 4.13, "one-shot HSE06": 5.19, "HSE06": 5.09}], "agreement": {"margin": 0.05, "all methods": {"on_each_member's_sign": {"agree": 2, "disagree": 0}, "on_each_pair's_order": {"agree": 1, "disagree": 0}}, "one-shot HSE06 against r²SCAN+rVV10": {"on_each_member's_sign": {"agree": 2, "disagree": 0}, "on_each_pair's_order": {"agree": 1, "disagree": 0}, "mean_difference": 1.06, "mean_absolute_difference_as_percent_of_the_mean_size": 26.8, "mean_absolute_difference_in_changes_between_members_as_percent_of_their_mean_size": 2.6}, "HSE06 against r²SCAN+rVV10": {"on_each_member's_sign": {"agree": 2, "disagree": 0}, "on_each_pair's_order": {"agree": 1, "disagree": 0}, "mean_difference": 0.965, "mean_absolute_difference_as_percent_of_the_mean_size": 24.5, "mean_absolute_difference_in_changes_between_members_as_percent_of_their_mean_size": 2.6}}}, {"quantity": "the crystal's ionisation energy through the film's faces, as their mean, in eV", "methods_and_checks": ["Single points, in VASP unless another code is named, on r²SCAN+rVV10 structures that the learned potential PET-MAD searched, at 0 K with static nuclei. One-shot HSE06 is HSE06's energy and levels on r²SCAN+rVV10's orbitals, without self-consistency. The crystals' ionisation energies in HSE06, one-shot or self-consistent, against 9 from photoemission on oxides and GaN: 7% off on average (our mark is 10%), and 3 are too large in size; the changes between them are 71% off (mark 50%), and 24 of 27 go the right way. This missed our marks. A search with twice the effort, from another seed, found a lower form, by over 0.02 J/m², in 3 of 34 films with an ending or moved ions that keep their phase. The largest gain was 0.09 J/m², or 8% of their mean surface energy. The records give the forms so found, but a film with no such start may have missed as much. With hydrogen on the faces, the levels depend on which of several nearly tied arrangements is lowest. In 33 of our first 94 watered films with several forms, those within 0.1 eV of each other differed by over 0.5 eV in the vacuum's step, and by up to 1.9 eV, or 30% of an ionisation energy. One-shot gaps are wider than self-consistent ones by 10% in TiO2, 32% in CeO2, and within 5% of them in our other compounds that had both."], "members": [{"member": "n = 1", "r²SCAN+rVV10": 7.1, "one-shot HSE06": 7.84, "HSE06": 7.83}, {"member": "n = 2", "r²SCAN+rVV10": 5.75, "one-shot HSE06": 6.49, "HSE06": 6.39}], "agreement": {"margin": 0.05, "all methods": {"on_each_member's_sign": {"agree": 2, "disagree": 0}, "on_each_pair's_order": {"agree": 1, "disagree": 0}}, "one-shot HSE06 against r²SCAN+rVV10": {"on_each_member's_sign": {"agree": 2, "disagree": 0}, "on_each_pair's_order": {"agree": 1, "disagree": 0}, "mean_difference": 0.74, "mean_absolute_difference_as_percent_of_the_mean_size": 11.5, "mean_absolute_difference_in_changes_between_members_as_percent_of_their_mean_size": 0.0}, "HSE06 against r²SCAN+rVV10": {"on_each_member's_sign": {"agree": 2, "disagree": 0}, "on_each_pair's_order": {"agree": 1, "disagree": 0}, "mean_difference": 0.685, "mean_absolute_difference_as_percent_of_the_mean_size": 10.7, "mean_absolute_difference_in_changes_between_members_as_percent_of_their_mean_size": 6.7}}}, {"quantity": "the energy of the change from the bare film, against free NH3 and H2O at 0 K, in eV for each (O replaced by NH)", "methods_and_checks": ["Single points, in VASP unless another code is named, on r²SCAN+rVV10 structures that the learned potential PET-MAD searched, at 0 K with static nuclei. One-shot HSE06 is HSE06's energy and levels on r²SCAN+rVV10's orbitals, without self-consistency. It hasn't been checked against measurements. A search with twice the effort, from another seed, found a lower form, by over 0.02 J/m², in 3 of 34 films with an ending or moved ions that keep their phase. The largest gain was 0.09 J/m², or 8% of their mean surface energy. The records give the forms so found, but a film with no such start may have missed as much."], "members": [{"member": "n = 1", "r²SCAN+rVV10": 1.075, "r²SCAN": 1.113, "PBEsol": 1.028, "LDA": 0.998, "one-shot HSE06": 1.045, "HSE06": 1.041}, {"member": "n = 2", "r²SCAN+rVV10": 1.034, "r²SCAN": 1.075, "PBEsol": 0.934, "LDA": 0.911, "one-shot HSE06": 0.971, "HSE06": 0.968}], "agreement": {"margin": 0.03, "all methods": {"on_each_member's_sign": {"agree": 2, "disagree": 0}, "on_each_pair's_order": {"agree": 1, "disagree": 0}}, "r²SCAN against r²SCAN+rVV10": {"on_each_member's_sign": {"agree": 2, "disagree": 0}, "on_each_pair's_order": {"agree": 1, "disagree": 0}, "mean_difference": 0.0395, "mean_absolute_difference_as_percent_of_the_mean_size": 3.7, "mean_absolute_difference_in_changes_between_members_as_percent_of_their_mean_size": 7.3}, "PBEsol against r²SCAN+rVV10": {"on_each_member's_sign": {"agree": 2, "disagree": 0}, "on_each_pair's_order": {"agree": 1, "disagree": 0}, "mean_difference": -0.0735, "mean_absolute_difference_as_percent_of_the_mean_size": 7.0, "mean_absolute_difference_in_changes_between_members_as_percent_of_their_mean_size": 129.3}, "LDA against r²SCAN+rVV10": {"on_each_member's_sign": {"agree": 2, "disagree": 0}, "on_each_pair's_order": {"agree": 1, "disagree": 0}, "mean_difference": -0.1, "mean_absolute_difference_as_percent_of_the_mean_size": 9.5, "mean_absolute_difference_in_changes_between_members_as_percent_of_their_mean_size": 112.2}, "one-shot HSE06 against r²SCAN+rVV10": {"on_each_member's_sign": {"agree": 2, "disagree": 0}, "on_each_pair's_order": {"agree": 1, "disagree": 0}, "mean_difference": -0.0465, "mean_absolute_difference_as_percent_of_the_mean_size": 4.4, "mean_absolute_difference_in_changes_between_members_as_percent_of_their_mean_size": 80.5}, "HSE06 against r²SCAN+rVV10": {"on_each_member's_sign": {"agree": 2, "disagree": 0}, "on_each_pair's_order": {"agree": 1, "disagree": 0}, "mean_difference": -0.05, "mean_absolute_difference_as_percent_of_the_mean_size": 4.7, "mean_absolute_difference_in_changes_between_members_as_percent_of_their_mean_size": 78.0}}}, {"quantity": "the mean surface stress, in N/m", "methods_and_checks": ["Single points, in VASP unless another code is named, on r²SCAN+rVV10 structures that the learned potential PET-MAD searched, at 0 K with static nuclei. One-shot HSE06 is HSE06's energy and levels on r²SCAN+rVV10's orbitals, without self-consistency. It hasn't been checked against measurements. A search with twice the effort, from another seed, found a lower form, by over 0.02 J/m², in 3 of 34 films with an ending or moved ions that keep their phase. The largest gain was 0.09 J/m², or 8% of their mean surface energy. The records give the forms so found, but a film with no such start may have missed as much."], "members": [{"member": "n = 1", "r²SCAN+rVV10": 2.42}, {"member": "n = 2", "r²SCAN+rVV10": -0.23}]}]}